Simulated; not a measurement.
{"formula": "NbSbF10", "space_group": "P-1", "property": "band gap", "method": {"name": "HSE06, without phonons or spin–orbit coupling, but for the values that name the coupling", "program": "dft", "known_error": "We have no test on such crystals, and in our tests on other compounds of early transition metals HSE06 was usually wider than the measured gap, mostly an edge of absorption, by 0.4 to 1.0 eV."}, "notes": ["The change that spin–orbit coupling makes to the gap is from HSE06 made self-consistent with it."], "caution": "The crystal's structure or ground state is in some doubt; see the notes after the results.", "structure": {"cell": {"a": 5.526, "b": 7.082, "c": 9.167, "alpha": 87.46, "beta": 74.67, "gamma": 79.64}, "sites": [["Nb", "2i", 0.1698, 0.3587, 0.2123], ["Sb", "2i", 0.4712, 0.2316, 0.6876], ["F", "2i", -0.0309, 0.8172, 0.8606], ["F", "2i", 0.0438, 0.3345, 0.4171], ["F", "2i", 0.2099, 0.4644, 0.7411], ["F", "2i", 0.2018, 0.5356, 0.0567], ["F", "2i", 0.2139, 0.0955, 0.6862], ["F", "2i", 0.258, 0.975, 0.3566], ["F", "2i", 0.2931, 0.5946, 0.3039], ["F", "2i", 0.4352, 0.197, 0.8955], ["F", "2i", 0.4837, 0.7017, 0.5154], ["F", "2i", 0.501, 0.2432, 0.1794]], "relaxed_in": "r²SCAN+rVV10", "starting_structure": "a measured one from the Crystallography Open Database"}, "values": {"band_gap_eV": 7.02, "gap_type": "direct", "valence_top_at": "Γ", "conduction_bottom_at": "Γ", "least_direct_gap_eV": 7.02, "band_gap_with_spin_orbit_eV": 7.02, "least_direct_gap_with_spin_orbit_eV": 7.02}, "ground_state": {"method": "r²SCAN+rVV10", "program": "dft", "energy_above_hull_meV_per_atom": 0, "band_gap_eV": 5.46, "band_gap_with_spin_orbit_eV": 5.45, "magnetic_order": "none"}, "notes_on_the_results": {"notes": ["The remaining notes are on the crystal's structure and ground state.", "The crystal's relaxation moved far from the starting structure.", "Its volume ends 10% smaller than in the measured structure from which it began. The calculation leaves out thermal and zero-point expansion."]}, "run_times": {"this_property": ["HSE06 single point with band energies (24 atoms, 18 k-points, bands at 1 k-point): 23 s on 16 vCPUs (AMD EPYC).", "HSE06 single point (24 atoms, 12 k-points): 10 s on 16 vCPUs (AMD EPYC).", "HSE06+SOC single point (24 atoms, 12 k-points): 65 s on 16 vCPUs (AMD EPYC).", "Together these used 26 vCPU-minutes."]}}